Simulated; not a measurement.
{"formula": "Ni(HSeO3)2·4H2O", "space_group": "C2/c", "property": "electronic permittivity and Born charges", "method": {"name": "HSE06 perturbation theory, with the ions held, on the structure from r²SCAN+U+rVV10 (U = 2.4 eV on Ni), in its magnetic order", "program": "dft", "known_error": "In our tests of HSE06 on 15 magnetic insulators, beside four in which it gave no value or didn't finish, the electronic permittivity was typically 6% from the measured one, and no crystal's mean error was much over 10%, except in two compounds of Eu, whose values were 20 and 51% too high, but no tested crystal was molecular or hydrogen-bonded or was made of layers or chains."}, "notes": ["The indices and the reflectance, at normal incidence, hold well below the gap and above the vibrations, and the polarisability is by Clausius and Mossotti's relation. A single permittivity is a mean over directions, and the single index and the reflectance follow from the mean electronic permittivity. The principal indices are listed lowest first, and the birefringence is their spread.", "Tensors have x along a and y in the plane of a and b, and a Born tensor is that of the atom at its site's listed position, with a row for each direction of the field. An element's sites are numbered in the structure's order.", "The structure's stability wasn't tested in HSE06.", "The remaining notes are on the crystal's structure and ground state.", "In our tests on oxides of divalent Mn or Ni, the gap in r²SCAN with a U was mostly too narrow, by up to 1.8 eV.", "r²SCAN+U+rVV10 can choose the wrong magnetic order, or give one to a crystal that really has none."], "values": {"electronic_permittivity": 2.53, "refractive_index": 1.59, "principal_refractive_indices": [1.547, 1.587, 1.641], "birefringence": 0.094, "reflectance_below_the_gap": 0.052, "electronic_polarisability_Å3_per_formula_unit": 18.8, "electronic_permittivity_tensor": [[2.53, 0, -0.04], [0, 2.39, 0], [-0.04, 0, 2.68]], "born_charges_e": [{"site": "Ni", "mean": 2.15, "tensor": [[2.2, 0, -0.46], [0, 1.77, 0], [-0.19, 0, 2.49]]}, {"site": "H1", "mean": 0.64, "tensor": [[0.47, 0.21, 0.22], [0.23, 0.62, 0.42], [0.23, 0.35, 0.82]]}, {"site": "H2", "mean": 0.66, "tensor": [[0.47, 0.25, 0.25], [0.26, 0.68, 0.54], [0.24, 0.39, 0.85]]}, {"site": "H3", "mean": 0.59, "tensor": [[0.3, 0.05, -0.14], [0.1, 0.43, -0.17], [-0.36, -0.25, 1.04]]}, {"site": "H4", "mean": 0.81, "tensor": [[0.54, 0.59, 0.1], [0.6, 1.5, 0.33], [0.26, 0.66, 0.39]]}, {"site": "H5", "mean": 0.65, "tensor": [[1.39, 0.21, 0.08], [0.2, 0.33, 0.03], [-0.1, 0, 0.23]]}, {"site": "Se", "mean": 2.43, "tensor": [[2.49, 0.66, -0.29], [0.63, 1.82, 0.25], [-0.28, 0.25, 2.97]]}, {"site": "O1", "mean": -1.17, "tensor": [[-0.95, 0, -0.18], [0, -1.3, 0], [-0.23, 0, -1.27]]}, {"site": "O2", "mean": -1.22, "tensor": [[-1.09, 0, -0.1], [0, -1.32, 0], [-0.13, 0, -1.25]]}, {"site": "O3", "mean": -1.54, "tensor": [[-1.68, 0.63, 0.4], [0.09, -1.71, -0.43], [0.21, -0.61, -1.24]]}, {"site": "O4", "mean": -1.45, "tensor": [[-1.56, 0.39, 0.34], [0.16, -0.81, -0.13], [0.64, -0.63, -1.98]]}, {"site": "O5", "mean": -1.27, "tensor": [[-1.25, -0.1, -0.16], [-0.14, -1.2, -0.02], [0.09, 0.06, -1.36]]}, {"site": "O6", "mean": -1.39, "tensor": [[-1.24, -0.41, -0.44], [-0.76, -1.24, -0.47], [-0.64, -0.25, -1.68]]}]}, "structure": {"cell": {"a": 14.438, "b": 7.378, "c": 10.878, "beta": 126.67}, "sites": [["Ni", "4e", 0, 0.0315, 0.25], ["H", "8f", 0.0598, 0.3802, 0.3343], ["H", "8f", 0.0619, 0.3178, 0.8333], ["H", "8f", 0.175, 0.4315, 0.0659], ["H", "8f", 0.1812, 0.2293, 0.23], ["H", "8f", 0.2315, 0.4871, 0.9845], ["Se", "8f", 0.1346, 0.1327, 0.6087], ["O", "4e", 0, 0.3033, 0.25], ["O", "4e", 0, 0.7587, 0.25], ["O", "8f", 0.1102, 0.0421, 0.1855], ["O", "8f", 0.1408, 0.0302, 0.4762], ["O", "8f", 0.1565, 0.4689, 0.9671], ["O", "8f", 0.2138, 0.3548, 0.2433]], "relaxed_in": "r²SCAN+U+rVV10 (U = 2.4 eV on Ni)", "starting_structure": "a calculated one from the Materials Project"}, "ground_state": {"method": "r²SCAN+U+rVV10", "program": "dft", "energy_above_hull_meV_per_atom": 2, "magnetic_order": "antiferromagnetic"}, "run_times": {"this_property": ["HSE06 single point (46 atoms, 9 k-points, spin-polarised): 81 s on 16 vCPUs (AMD EPYC).", "HSE06 DFPT permittivity and Born charges with their ground state (46 atoms, 9 k-points, further k-points of its own for the field's response, spin-polarised): 4.4 min on 32 vCPUs (AMD EPYC).", "Together these used 2.7 vCPU-hours."]}}